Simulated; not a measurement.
{"formula": "Zr2In5", "space_group": "P4/mbm", "property": "Bader charges", "method": {"name": "r²SCAN, with Bader's analysis of the density", "program": "our DFT code", "known_error": "In our tests on over 100 crystals, our DFT code's and VASP's mean charges of an element differed by 0.01 e in the median, and by about 0.3 e at most, in perchlorates, where our DFT code's match a calculation with all the electrons."}, "notes": ["A Bader charge is not an oxidation state: in a salt it's usually smaller, and in an alloy it also counts how the atoms share the space.", "Our own script averages the atoms' charges, and gives any maximum of the density on a bond between two like atoms of a non-metal or metalloid to those atoms.", "Electrons between the atoms, as in an electride, count as an atom's unless the density has a maximum there."], "values": {"mean_charges_e": {"Zr": 1.04, "In": -0.42}, "mean_basin_volumes_Å3": {"Zr": 17.4, "In": 26.2}}, "structure": {"cell": {"a": 10.352, "c": 3.099}, "sites": [["Zr", "4g", 0.1804, 0.6804, 0], ["In", "2c", 0, 0.5, 0.5], ["In", "8j", 0.0612, 0.2086, 0.5]], "relaxed_in": "r²SCAN", "starting_structure": "a calculated one, made by putting other elements into a structure from the Materials Project or the Crystallography Open Database and relaxing it with the learned potential PET-OMat"}, "ground_state": {"method": "r²SCAN", "program": "our DFT code", "energy_above_hull_meV_per_atom": 0, "magnetic_order": "none"}, "run_times": {"this_property": ["Our DFT code, r²SCAN single point with Bader charges (14 atoms, 256 k-points): 32 s on 4 vCPUs (AMD EPYC)."]}}